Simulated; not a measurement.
{"material": "amorphous SiO₂/largely crystalline HfO₂ with an oxide layer of 50% Ba and 50% Mg", "family": "dipole layers between amorphous silica and largely crystalline hafnia", "design": {"dopant": "Ba", "codopant": "Mg", "share": 50}, "added_cations_1e14_per_cm2": {"Ba": 3.63, "Mg": 3.63}, "method": "Learned potentials made this structure. NEP89 quenched the two films, and PET-MAD relaxed them, and then, with every mass set to 25 u, melted the middle of the stack at 5000 K, held it at 3200 K for 4.5 ps, cooled it to 1400 K in 9 ps and then to 100 K, and relaxed it. r²SCAN at 500 eV (PAW, Γ point, dipole correction) then relaxed it for up to 12 steps, towards 0.12 eV/Å. Atoms tagged 0 stayed where the potentials put them, and those tagged 2 moved as one body. The undoped stacks' and crystalline oxides' values were calculated beforehand in the DFT code, with the same PAW files. A threshold shift is the vacuum step of a blank, which is the same stack with a layer of HfO₂, less this stack's.", "check_against_measurements": "This method missed its check: for six elements, differences between mean shifts were 0.32 V off, where 0.25 was allowed and predicting no change gives 0.44. That supports a large change's direction, and not its size. The other quantities are unchecked. No measured shift was compared for Ba.", "limits": "There is no silicon channel, gate metal or fixed charge, and the layer was put at the interface by hand. The potentials have no explicit long-range electrostatics. PET-MAD's energies favour large dipoles more than r²SCAN's do, so it probably exaggerates differences between layers. The slab's free faces can set its gap. The melt's height is fixed by an assumed volume for each oxide, which the added thickness mostly repeats.", "note": "This is one small glass. Its step scatters from glass to glass by 0.6 to 1.2 V, depending on the layer, so only the mean of many is a prediction. A state's shares are as the DFT code divides it among the atoms, and another division would give other shares.", "zero_of_the_shifts": "The blank only adds HfO₂ to HfO₂, which should shift nothing, yet its vacuum step lies 0.26 ± 0.05 V from that of the stack with no layer, for an unknown cause. So the zero of these shifts is unsure by about that much, and those from the blank were mostly more negative than the measured ones.", "threshold_shift_of_all_cells_V": {"mean": -0.983, "standard_error": 0.074, "cells": 128, "mean_from_the_stack_with_no_layer": -0.718}, "r2SCAN": {"vacuum_step_hafnia_less_silica_eV": -1.177, "slab_gap_eV": 4.343, "highest_filled_state_shares": {"O": 0.94, "Si": 0.01, "Hf": 0.04, "Ba": 0.01, "Mg": 0.01}, "lowest_empty_state_shares": {"O": 0.4, "Si": 0.0, "Hf": 0.6, "Ba": 0.0, "Mg": 0.0}, "threshold_shift_V": -0.382, "largest_force_left_eV_per_angstrom": 0.11, "dopants": {"Ba": {"effective_coordination_number": 6.1, "oxygen_bond_angstrom": 2.764, "share_of_its_oxygens_on_Si": 0.41, "share_of_its_oxygens_on_Hf": 0.59}, "Mg": {"effective_coordination_number": 4.25, "oxygen_bond_angstrom": 2.001, "share_of_its_oxygens_on_Si": 0.47, "share_of_its_oxygens_on_Hf": 0.53}}, "Si_O_Si_bridges": 44, "oxygens_on_one_Si": 8, "O_O_bonds": 0}, "structure_from_the_learned_potentials": {"cell_angstrom": [10.5, 10.5, 29.0], "elements": "O O Si O O O O Si Si O O Si O O O Si O O Si Si Si O O Si O O O Si O O Si Si O O O O O Si Si O O O Si Si O O Si O O Si O O O O O O O O O Si O Si Si O O O O Si Si O O Si O Hf O Hf O Hf Hf O O Hf Hf O O O O Hf O O O O O O O Hf O Hf O Hf O Hf O O Hf O O Hf O O O Hf O Hf O O O O O Hf O O O Hf O O O O Hf Hf O Hf Hf Hf O O O Hf O O O O O Hf Ba O Ba Mg O Ba O O Mg O Mg O O Mg Ba O", "tags": "0111010001010011100100100000110011000100101011101110101000011010111101111122111211212222112221121111121221112222222211111211121212211212222112221111111111111111", "positions_angstrom": [[2.293, 9.936, 7.257], [7.766, 10.351, 10.041], [3.851, 6.898, 11.255], [2.7, 5.975, 10.505], [10.026, 10.475, 7.462], [9.333, 8.674, 11.242], [7.614, 9.796, 6.154], [3.198, 8.731, 6.663], [0.568, 2.601, 8.73], [4.02, 1.737, 12.587], [9.346, 1.275, 5.366], [3.757, 0.565, 13.685], [1.461, 1.271, 8.738], [9.196, 4.045, 5.497], [5.978, 3.655, 12.32], [6.541, 6.23, 9.815], [6.564, 8.93, 11.853], [6.15, 9.936, 8.309], [1.002, 10.329, 8.157], [7.292, 3.735, 11.37], [3.392, 6.002, 7.539], [3.493, 7.612, 7.816], [8.812, 3.846, 12.07], [0.441, 7.893, 5.863], [5.853, 1.203, 6.348], [0.282, 7.858, 7.504], [1.754, 5.787, 7.606], [6.083, 5.442, 6.805], [7.469, 7.54, 9.933], [5.223, 0.305, 10.62], [0.398, 6.431, 8.315], [9.341, 2.633, 6.286], [7.291, 4.844, 10.225], [3.697, 3.66, 10.977], [2.081, 8.043, 5.591], [0.166, 2.857, 7.188], [4.703, 9.292, 6.181], [2.925, 4.488, 9.835], [6.062, 10.117, 6.693], [10.09, 9.16, 5.282], [2.117, 5.369, 15.084], [6.029, 2.026, 8.808], [2.52, 3.853, 14.715], [9.2, 10.286, 6.057], [0.834, 9.443, 9.554], [1.524, 3.793, 9.391], [5.043, 9.454, 11.492], [9.614, 5.577, 7.719], [9.843, 1.423, 12.5], [4.366, 3.279, 12.393], [9.917, 2.477, 9.883], [6.267, 6.156, 8.248], [3.568, 6.961, 12.817], [4.55, 5.86, 6.338], [4.233, 9.682, 12.877], [10.116, 6.56, 5.351], [7.469, 5.895, 6.032], [5.995, 3.833, 6.809], [8.076, 2.392, 7.266], [6.362, 0.543, 9.493], [4.112, 8.409, 10.668], [9.087, 5.544, 6.142], [9.239, 2.301, 11.351], [3.85, 4.76, 8.509], [1.214, 8.174, 12.015], [2.893, 3.036, 16.086], [5.276, 6.198, 10.822], [0.36, 8.368, 10.678], [6.465, 2.39, 7.291], [7.603, 2.172, 10.971], [0.253, 6.863, 9.871], [7.81, 8.891, 10.765], [6.412, 4.545, 20.103], [8.039, 0.492, 19.474], [4.666, 0.521, 21.709], [8.158, 1.782, 23.288], [1.384, 3.213, 13.796], [1.293, 5.79, 19.456], [2.905, 3.293, 18.091], [6.404, 2.934, 23.717], [4.689, 4.315, 18.118], [6.511, 8.283, 17.965], [9.905, 4.368, 22.186], [1.162, 7.029, 17.796], [4.666, 5.77, 21.704], [9.912, 0.492, 23.662], [1.155, 0.526, 21.705], [4.66, 7.03, 23.285], [6.32, 1.679, 19.664], [7.744, 9.947, 17.836], [9.914, 8.183, 23.715], [8.162, 8.498, 21.902], [4.663, 8.497, 21.897], [6.462, 9.676, 20.074], [7.646, 4.794, 17.866], [4.659, 1.783, 23.288], [9.894, 10.109, 19.93], [4.646, 5.925, 19.471], [1.179, 2.038, 18.629], [6.484, 3.224, 18.355], [8.514, 7.24, 18.206], [1.156, 1.783, 23.287], [2.944, 7.033, 19.603], [1.155, 3.25, 21.895], [1.158, 7.034, 23.282], [2.975, 9.952, 20.127], [8.633, 2.217, 18.489], [10.174, 2.781, 17.31], [6.415, 0.492, 23.66], [4.658, 3.244, 21.893], [2.908, 5.741, 23.647], [9.911, 9.62, 22.189], [8.154, 5.776, 21.705], [2.907, 4.364, 22.183], [8.156, 3.249, 21.897], [1.15, 5.774, 21.702], [3.882, 1.586, 18.405], [2.843, 4.452, 19.954], [6.336, 7.056, 19.622], [8.22, 5.929, 16.154], [4.657, 7.048, 17.687], [2.909, 8.18, 23.713], [7.127, 4.974, 14.908], [4.782, 0.267, 19.618], [9.673, 4.336, 16.225], [6.409, 5.741, 23.661], [6.927, 7.561, 16.176], [6.409, 8.182, 23.719], [2.888, 8.191, 17.546], [6.414, 9.616, 22.191], [8.166, 0.525, 21.706], [1.244, 0.266, 19.482], [8.052, 5.854, 19.552], [6.407, 4.367, 22.188], [6.223, 2.182, 16.77], [9.906, 2.934, 23.715], [2.909, 0.491, 23.656], [8.16, 7.03, 23.289], [2.908, 2.932, 23.713], [2.821, 8.203, 15.612], [1.594, 9.751, 17.861], [1.161, 8.5, 21.891], [9.905, 5.742, 23.657], [2.912, 9.616, 22.188], [4.839, 6.356, 14.996], [4.807, 9.655, 17.859], [7.451, 2.504, 14.646], [2.522, 8.593, 13.547], [3.899, 4.031, 13.758], [0.328, 5.707, 12.999], [2.199, 0.199, 13.944], [9.84, 6.795, 15.295], [4.776, 0.88, 16.708], [1.208, 4.439, 17.867], [0.637, 1.448, 14.007], [9.913, 5.062, 19.986], [10.159, 1.496, 15.841], [0.709, 5.742, 16.349], [9.901, 9.072, 16.606], [4.769, 0.767, 14.869]]}, "structure_after_r2SCAN": {"cell_angstrom": [10.5, 10.5, 29.0], "elements": "O O Si O O O O Si Si O O Si O O O Si O O Si Si Si O O Si O O O Si O O Si Si O O O O O Si Si O O O Si Si O O Si O O Si O O O O O O O O O Si O Si Si O O O O Si Si O O Si O Hf O Hf O Hf Hf O O Hf Hf O O O O Hf O O O O O O O Hf O Hf O Hf O Hf O O Hf O O Hf O O O Hf O Hf O O O O O Hf O O O Hf O O O O Hf Hf O Hf Hf Hf O O O Hf O O O O O Hf Ba O Ba Mg O Ba O O Mg O Mg O O Mg Ba O", "tags": "0111010001010011100100100000110011000100101011101110101000011010111101111122111211212222112221121111121221112222222211111211121212211212222112221111111111111111", "positions_angstrom": [[2.293, 9.936, 7.257], [7.839, 10.156, 9.96], [3.947, 6.847, 11.213], [2.742, 5.947, 10.517], [10.026, 10.475, 7.462], [9.382, 8.586, 11.282], [7.614, 9.796, 6.154], [3.198, 8.731, 6.663], [0.568, 2.601, 8.73], [3.758, 1.67, 12.402], [9.346, 1.275, 5.366], [3.675, 0.511, 13.532], [1.461, 1.271, 8.738], [9.196, 4.045, 5.497], [5.951, 3.354, 12.168], [6.577, 6.088, 9.805], [6.61, 8.843, 11.842], [6.15, 9.936, 8.309], [1.002, 10.329, 8.157], [7.2, 3.483, 11.165], [3.392, 6.002, 7.539], [3.493, 7.612, 7.816], [8.69, 3.608, 11.913], [0.441, 7.893, 5.863], [5.853, 1.203, 6.348], [0.282, 7.858, 7.504], [1.754, 5.787, 7.606], [6.083, 5.442, 6.805], [7.589, 7.316, 10.041], [5.337, 0.272, 10.642], [0.398, 6.431, 8.315], [9.341, 2.633, 6.286], [7.226, 4.613, 10.049], [3.723, 3.562, 10.811], [2.081, 8.043, 5.591], [0.166, 2.857, 7.188], [4.703, 9.292, 6.181], [2.905, 4.479, 9.806], [6.062, 10.117, 6.693], [10.09, 9.16, 5.282], [2.112, 5.536, 14.645], [6.029, 2.026, 8.808], [2.488, 4.003, 14.385], [9.2, 10.286, 6.057], [0.831, 9.437, 9.543], [1.472, 3.82, 9.39], [5.103, 9.39, 11.443], [9.614, 5.577, 7.719], [9.817, 1.272, 12.398], [4.314, 3.144, 12.236], [9.884, 2.407, 9.81], [6.267, 6.156, 8.248], [3.732, 6.992, 12.765], [4.55, 5.86, 6.338], [4.204, 9.639, 12.763], [10.116, 6.56, 5.351], [7.469, 5.895, 6.032], [5.995, 3.833, 6.809], [8.076, 2.392, 7.266], [6.473, 0.537, 9.514], [4.247, 8.326, 10.558], [9.087, 5.544, 6.142], [9.199, 2.112, 11.234], [3.85, 4.76, 8.509], [1.295, 8.12, 11.95], [2.837, 3.253, 15.809], [5.332, 6.056, 10.823], [0.397, 8.347, 10.662], [6.465, 2.39, 7.291], [7.576, 1.919, 10.757], [0.269, 6.838, 9.867], [7.859, 8.75, 10.768], [6.601, 4.905, 19.696], [8.24, 0.868, 19.056], [4.88, 0.912, 21.318], [8.372, 2.174, 22.897], [1.357, 3.316, 13.483], [1.459, 6.167, 19.111], [3.064, 3.67, 17.784], [6.618, 3.325, 23.326], [4.843, 4.704, 17.699], [6.713, 8.642, 17.59], [10.118, 4.759, 21.795], [1.237, 7.471, 17.573], [4.879, 6.162, 21.313], [10.125, 0.883, 23.271], [1.368, 0.917, 21.314], [4.874, 7.421, 22.894], [6.511, 2.038, 19.239], [7.93, 10.34, 17.42], [10.128, 8.574, 23.324], [8.375, 8.89, 21.511], [4.877, 8.888, 21.506], [6.694, 10.052, 19.681], [7.794, 5.193, 17.438], [4.873, 2.174, 22.897], [10.113, 10.52, 19.5], [4.862, 6.285, 19.098], [1.324, 2.467, 18.346], [6.66, 3.597, 17.965], [8.703, 7.645, 17.858], [1.37, 2.174, 22.896], [3.149, 7.39, 19.223], [1.369, 3.641, 21.504], [1.371, 7.425, 22.891], [3.178, 10.275, 19.739], [8.765, 2.63, 18.046], [10.39, 3.168, 16.971], [6.628, 0.883, 23.269], [4.872, 3.636, 21.502], [3.121, 6.132, 23.256], [10.125, 10.011, 21.798], [8.368, 6.167, 21.314], [3.12, 4.755, 21.792], [8.369, 3.64, 21.506], [1.363, 6.165, 21.311], [3.99, 1.949, 18.133], [3.054, 4.83, 19.599], [6.547, 7.424, 19.27], [8.42, 6.302, 15.742], [4.882, 7.436, 17.375], [3.122, 8.572, 23.322], [7.506, 5.339, 14.366], [4.988, 0.617, 19.249], [9.876, 4.689, 15.854], [6.623, 6.132, 23.27], [7.08, 7.86, 15.814], [6.622, 8.573, 23.328], [3.07, 8.543, 17.33], [6.628, 10.007, 21.8], [8.38, 0.916, 21.316], [1.471, 0.66, 19.098], [8.246, 6.228, 19.151], [6.621, 4.758, 21.797], [6.232, 2.63, 16.359], [10.12, 3.326, 23.324], [3.122, 0.882, 23.264], [8.374, 7.422, 22.898], [3.121, 3.323, 23.322], [2.888, 8.202, 15.448], [1.84, 10.187, 17.46], [1.374, 8.891, 21.5], [10.118, 6.133, 23.266], [3.125, 10.007, 21.797], [4.983, 6.365, 14.875], [4.992, 10.027, 17.508], [7.824, 2.764, 14.482], [2.545, 8.488, 13.463], [3.921, 4.036, 13.526], [0.088, 5.722, 12.792], [2.136, 0.129, 13.85], [10.044, 7.185, 14.972], [4.827, 1.285, 16.393], [1.421, 4.871, 17.513], [0.725, 1.515, 13.784], [10.095, 5.395, 19.6], [10.282, 1.794, 15.595], [0.947, 6.2, 16.018], [10.139, 9.436, 16.265], [4.732, 0.823, 14.64]]}, "run_times": ["melt and quench of 2 cells with the learned potential PET-MAD, 64 runs (160 atoms): 2,010 to 4,848 s each on 4 vCPUs (AMD EPYC, Intel Xeon).", "r²SCAN relaxation, 128 runs (160 atoms): 110 to 1,041 s each on 16 vCPUs (AMD EPYC, Intel Xeon).", "HSE06 single point, 4 runs (160 atoms): 398 to 559 s each on 16 vCPUs (AMD EPYC)."]}